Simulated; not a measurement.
{"formula": "Na3NpO4(OH)2", "space_group": "Fdd2", "property": "second-order optical susceptibility", "method": {"name": "r²SCAN perturbation theory to third order, for the electrons at low frequency with the ions held", "program": "The DFT code, with our own scripts for the figures over directions", "known_error": "In our tests on 17 crystals with gaps over 1.5 eV in r²SCAN, a main entry was typically 15% from the one measured with infrared light and at worst 3 times it, in NaNO₂, and small entries were far rougher."}, "notes": ["The response has local fields but no excitons, and keeps r²SCAN's own gap, which is about 1.7 eV on its k-mesh, though a mesh can miss the band edges.", "d is half of χ⁽²⁾, in Voigt's notation with x, y and z along a, b and c. Symmetry, and Kleinman's at low frequency, gives the entries that aren't listed, and all change sign in the inverted crystal.", "A powder's d is Kurtz and Perry's root mean square over orientations, which ignores phase matching. The largest d is a size, without its sign.", "Miller's ratio is the powder's d over the cube of the mean linear susceptibility.", "The tests that give the known error had no compound of Np.", "The values leave out spin–orbit coupling.", "The remaining notes are on the crystal's structure and ground state.", "Where empty 5f levels set the gap, that in r²SCAN can be far narrower than a hybrid functional's, and we haven't tested it against measurement.", "With spin–orbit coupling a gap in r²SCAN is usually too narrow, so it needn't be nearer the real one than the gap without."], "values": {"powder_d_pm_per_V": 1.08, "largest_d_with_pump_and_harmonic_polarised_alike_pm_per_V": 1.63, "light_polarised_for_that_d": "at θ = 57° from z and φ = 90° from x", "d_pm_per_V": {"d32": -1.5, "d31": -0.69, "d33": 0.58}, "refractive_indices_for_light_polarised": {"along a": 1.663, "along b": 1.714, "along c": 1.706}, "miller_ratio_pm_per_V": 0.165}, "structure": {"cell": {"a": 5.927, "b": 20.072, "c": 10.211}, "sites": [["Na", "8a", 0, 0, 0], ["Na", "16b", 0.0042, 0.0911, 0.3422], ["Np", "8a", 0, 0, 0.6656], ["O", "16b", 0.0579, 0.3205, 0.402], ["O", "16b", 0.1054, 0.3027, 0.7851], ["O", "16b", 0.1094, 0.3022, 0.0482], ["H", "16b", 0.0065, 0.3624, 0.3651]], "relaxed_in": "r²SCAN", "starting_structure": "a measured one from the Crystallography Open Database"}, "ground_state": {"method": "r²SCAN", "program": "dft", "energy_above_hull_meV_per_atom": 5, "magnetic_order": "none"}, "notes_on_the_results": {"notes": ["The k-points, the basis and the real-space grids leave an error of up to about 7% of the largest entry of χ⁽²⁾. That is the program's own bound, whose part from the k-points was 2 to 25 times the true error in our tests. The groups that contain hydrogen are held in one orientation here. In a real crystal such groups often turn or are disordered, which can average their share of the effect away."]}, "run_times": {"this_property": ["r²SCAN DFPT Raman tensors and χ⁽²⁾ with their ground state (24 atoms, 4×4×4 k-mesh, 4×4×4 k-mesh for the field's response in a reduced basis): 35 min on 16 vCPUs (Intel Xeon)."]}}